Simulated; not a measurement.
{"series": "Capture at the (+2/+1) level of La_Zr in Hf₀.₅Zr₀.₅O₂ in hafnia's polar orthorhombic form, with Hf and Zr in alternate (001) planes, alone and with a neighbouring defect", "what_changes": "the neighbour", "about": "These values are gathered from the members' own records, and the series may have further members that aren't given here. A pair of members is compared in the methods that have both. The methods disagree on it if two put it in opposite orders, each by more than any stated margin, and it's otherwise too close to tell if one is within that margin. Signs are counted likewise. A percentage is null where the mean size is within the margin. Agreement between methods doesn't show that they're right.", "quantities": [{"quantity": "the level above the valence band, in eV", "methods_and_checks": ["DFT, in supercells of 120 to 224 sites, with the screened hybrid HSE06, r²SCAN with 1/ε∞ of exact exchange (DD-r²SCAN), the middle-range hybrid HISS and plain r²SCAN. Each has its own band edges and its own curves, along the line between the two charges' minima. A small v is a vacancy. HSE06's levels passed their lab check, missing 55 measured ones, mostly in Si, Ge and GaN, by 0.13 eV on average (10% of the gap), while HISS's and r²SCAN's failed it. HSE06's differences within a host missed by 0.14 eV, nearly their own mean size, its only three in oxides were about 0.4 eV too shallow, and no gate oxide or silicon nitride was checked."], "members": [{"member": "La_Zr", "note": "Its own record has further notes. It's outside the gap in r²SCAN. The search for starts, in HSE06 or r²SCAN, met a state well under its own lowest La_Zr(+2), at this charge or another, in which the host had rearranged further or another defect had formed. That state wasn't taken as a start. The search for starts, in HSE06 or r²SCAN, met a state well under its own lowest La_Zr(+1), at this charge or another, in which the host had rearranged further or another defect had formed. That state wasn't taken as a start."}, {"member": "La_Zr–v_O", "note": "It lies on site 1 of O's 4 kinds (1 Hf and 2 Zr at a mean 2.11 Å in the crystal). Its own record has further notes. It's outside the gap in r²SCAN.", "HSE06": 0.45, "DD-r²SCAN": 0.79}, {"member": "La_Zr–H_i", "note": "Its own record has further notes. It's outside the gap in r²SCAN. The search for starts, in HSE06 or r²SCAN, met a state well under its own lowest La_Zr–H_i(+2), at this charge or another, in which the host had rearranged further or another defect had formed. That state wasn't taken as a start. The search for starts, in HSE06 or r²SCAN, met a state well under its own lowest La_Zr–H_i(+1), at this charge or another, in which the host had rearranged further or another defect had formed. That state wasn't taken as a start.", "HSE06": 0.49}, {"member": "La_Zr–N_O", "note": "It lies on site 2 of O's 4 kinds (2 Hf and 1 Zr at a mean 2.11 Å in the crystal). Its own record has further notes. In La_Zr–N_O(+2), N has left its site.", "HSE06": 1.83, "DD-r²SCAN": 1.99, "HISS": 2.3}, {"member": "La_Zr–Mg_Hf", "note": "Its own record has further notes. It's outside the gap in r²SCAN. The search for starts, in HSE06 or r²SCAN, met a state well under its own lowest La_Zr–Mg_Hf(+2), at this charge or another, in which the host had rearranged further or another defect had formed. That state wasn't taken as a start. The search for starts, in HSE06 or r²SCAN, met a state well under its own lowest La_Zr–Mg_Hf(+1), at this charge or another, in which the host had rearranged further or another defect had formed. That state wasn't taken as a start.", "HISS": 0.9}, {"member": "La_Zr–Si_Hf", "note": "Its own record has further notes. It's outside the gap in r²SCAN. The search for starts, in HSE06 or r²SCAN, met a state well under its own lowest La_Zr–Si_Hf(+2), at this charge or another, in which the host had rearranged further or another defect had formed. That state wasn't taken as a start. The search for starts, in HSE06 or r²SCAN, met a state well under its own lowest La_Zr–Si_Hf(+1), at this charge or another, in which the host had rearranged further or another defect had formed. That state wasn't taken as a start.", "HSE06": 0.44, "DD-r²SCAN": 0.85, "HISS": 0.94, "r²SCAN": -0.15}, {"member": "La_Zr–Sc_Hf", "note": "Its own record has further notes. It's outside the gap in r²SCAN. The search for starts, in HSE06 or r²SCAN, met a state well under its own lowest La_Zr–Sc_Hf(+2), at this charge or another, in which the host had rearranged further or another defect had formed. That state wasn't taken as a start. The search for starts, in HSE06 or r²SCAN, met a state well under its own lowest La_Zr–Sc_Hf(+1), at this charge or another, in which the host had rearranged further or another defect had formed. That state wasn't taken as a start.", "HSE06": 0.41, "DD-r²SCAN": 0.75, "r²SCAN": -0.17}, {"member": "La_Zr–Sr_Hf", "note": "Its own record has further notes. It's outside the gap in r²SCAN. The search for starts, in HSE06 or r²SCAN, met a state well under its own lowest La_Zr–Sr_Hf(+2), at this charge or another, in which the host had rearranged further or another defect had formed. That state wasn't taken as a start. The search for starts, in HSE06 or r²SCAN, met a state well under its own lowest La_Zr–Sr_Hf(+1), at this charge or another, in which the host had rearranged further or another defect had formed. That state wasn't taken as a start.", "HSE06": 0.48, "DD-r²SCAN": 0.85, "HISS": 0.94}, {"member": "La_Zr–Y_Hf", "note": "Its own record has further notes. It's outside the gap in r²SCAN.", "HSE06": 0.48, "DD-r²SCAN": 0.87, "HISS": 0.99}, {"member": "La_Zr–Y_Zr", "note": "Its own record has further notes. It's outside the gap in r²SCAN.", "DD-r²SCAN": 0.82, "HISS": 0.88}, {"member": "La_Hf–La_Zr", "note": "Its own record has further notes. It's outside the gap in r²SCAN.", "HSE06": 0.53, "DD-r²SCAN": 0.9, "r²SCAN": -0.05}, {"member": "La_Zr–Ta_Hf", "note": "Its own record has further notes. It's outside the gap in r²SCAN. The search for starts, in HSE06 or r²SCAN, met a state well under its own lowest La_Zr–Ta_Hf(+2), at this charge or another, in which the host had rearranged further or another defect had formed. That state wasn't taken as a start. The search for starts, in HSE06 or r²SCAN, met a state well under its own lowest La_Zr–Ta_Hf(+1), at this charge or another, in which the host had rearranged further or another defect had formed. That state wasn't taken as a start.", "HSE06": 0.43, "DD-r²SCAN": 0.79, "HISS": 0.87, "r²SCAN": -0.18}, {"member": "La_Zr–W_Hf", "note": "Its own record has further notes. It's outside the gap in r²SCAN. The search for starts, in HSE06 or r²SCAN, met a state well under its own lowest La_Zr–W_Hf(+2), at this charge or another, in which the host had rearranged further or another defect had formed. That state wasn't taken as a start.", "HISS": 0.9, "r²SCAN": -0.14}]}, {"quantity": "the mean of the two charges' relaxation energies, in eV", "methods_and_checks": ["DFT, in supercells of 120 to 224 sites, with the screened hybrid HSE06, r²SCAN with 1/ε∞ of exact exchange (DD-r²SCAN), the middle-range hybrid HISS and plain r²SCAN. Each has its own band edges and its own curves, along the line between the two charges' minima. A small v is a vacancy. These missed their lab check: 20 in HSE06, mostly in GaN, were too large by 0.17 eV on average (53% of their mean), as an offset and not a factor, though changes within a host were good to 28%."], "members": [{"member": "La_Zr", "note": "Its own record has further notes. HSE06's, DD-r²SCAN's and r²SCAN's rest on an extended curve.", "HSE06": 1.23, "DD-r²SCAN": 1.3, "HISS": 1.42}, {"member": "La_Zr–v_O", "note": "It lies on site 1 of O's 4 kinds (1 Hf and 2 Zr at a mean 2.11 Å in the crystal). Its own record has further notes. HSE06's, DD-r²SCAN's, HISS's and r²SCAN's rest on an extended curve.", "HSE06": 1.26, "DD-r²SCAN": 1.29, "HISS": 1.41}, {"member": "La_Zr–H_i", "note": "Its own record has further notes. HSE06's, DD-r²SCAN's, HISS's and r²SCAN's rest on an extended curve.", "HSE06": 1.24, "DD-r²SCAN": 1.25, "HISS": 1.4}, {"member": "La_Zr–N_O", "note": "It lies on site 2 of O's 4 kinds (2 Hf and 1 Zr at a mean 2.11 Å in the crystal). Its own record has further notes. In La_Zr–N_O(+2), N has left its site. r²SCAN's rests on an extended curve.", "HSE06": 2.95, "DD-r²SCAN": 3.08, "HISS": 3.3, "r²SCAN": 2.72}, {"member": "La_Zr–Mg_Hf", "note": "Its own record has further notes."}, {"member": "La_Zr–Si_Hf", "note": "Its own record has further notes. HSE06's and r²SCAN's rest on an extended curve.", "HSE06": 1.12, "DD-r²SCAN": 1.11, "HISS": 1.21, "r²SCAN": 0.66}, {"member": "La_Zr–Sc_Hf", "note": "Its own record has further notes. HSE06's, DD-r²SCAN's, HISS's and r²SCAN's rest on an extended curve.", "HSE06": 1.26, "DD-r²SCAN": 1.32, "HISS": 1.38, "r²SCAN": 0.94}, {"member": "La_Zr–Sr_Hf", "note": "Its own record has further notes. HSE06's, DD-r²SCAN's and r²SCAN's rest on an extended curve.", "HSE06": 1.29, "DD-r²SCAN": 1.31, "HISS": 1.39}, {"member": "La_Zr–Y_Hf", "note": "Its own record has further notes. HSE06's, DD-r²SCAN's and r²SCAN's rest on an extended curve.", "HSE06": 1.2, "DD-r²SCAN": 1.26, "HISS": 1.38}, {"member": "La_Zr–Y_Zr", "note": "Its own record has further notes. HSE06's, DD-r²SCAN's and r²SCAN's rest on an extended curve.", "HSE06": 1.28, "DD-r²SCAN": 1.34, "HISS": 1.46}, {"member": "La_Hf–La_Zr", "note": "Its own record has further notes. HSE06's, DD-r²SCAN's and r²SCAN's rest on an extended curve.", "HSE06": 1.28, "DD-r²SCAN": 1.35, "HISS": 1.47, "r²SCAN": 0.82}, {"member": "La_Zr–Ta_Hf", "note": "Its own record has further notes. HSE06's, DD-r²SCAN's and r²SCAN's rest on an extended curve.", "HSE06": 1.22, "DD-r²SCAN": 1.26, "HISS": 1.38}, {"member": "La_Zr–W_Hf", "note": "Its own record has further notes. HSE06's, DD-r²SCAN's and r²SCAN's rest on an extended curve.", "HSE06": 1.24, "DD-r²SCAN": 1.28, "HISS": 1.38}]}, {"quantity": "the classical barrier to capturing an electron, in eV, where the level is in the gap and the curves give one under 2.5", "methods_and_checks": ["DFT, in supercells of 120 to 224 sites, with the screened hybrid HSE06, r²SCAN with 1/ε∞ of exact exchange (DD-r²SCAN), the middle-range hybrid HISS and plain r²SCAN. Each has its own band edges and its own curves, along the line between the two charges' minima. A small v is a vacancy. These missed their lab check: half of 16 in HSE06 were 0.12 to 2.3 eV where the measured activation energy is under 0.09, so a high one doesn't show that the real capture is slow."], "members": [{"member": "La_Zr", "note": "Its own record has further notes. HSE06's is over 2.5."}, {"member": "La_Zr–v_O", "note": "It lies on site 1 of O's 4 kinds (1 Hf and 2 Zr at a mean 2.11 Å in the crystal). Its own record has further notes."}, {"member": "La_Zr–H_i", "note": "Its own record has further notes. HSE06's rests on an extended curve."}, {"member": "La_Zr–N_O", "note": "It lies on site 2 of O's 4 kinds (2 Hf and 1 Zr at a mean 2.11 Å in the crystal). Its own record has further notes. In La_Zr–N_O(+2), N has left its site. HSE06's, DD-r²SCAN's, HISS's and r²SCAN's rest on an extended curve.", "HSE06": 0.01, "DD-r²SCAN": 0.0, "HISS": 0.02, "r²SCAN": 0.01}, {"member": "La_Zr–Mg_Hf", "note": "Its own record has further notes."}, {"member": "La_Zr–Si_Hf", "note": "Its own record has further notes. HSE06's is over 2.5."}, {"member": "La_Zr–Sc_Hf", "note": "Its own record has further notes. HSE06's rests on an extended curve."}, {"member": "La_Zr–Sr_Hf", "note": "Its own record has further notes. HSE06's rests on an extended curve."}, {"member": "La_Zr–Y_Hf", "note": "Its own record has further notes. HSE06's is over 2.5."}, {"member": "La_Zr–Y_Zr", "note": "Its own record has further notes. HSE06's, DD-r²SCAN's and HISS's rest on an extended curve."}, {"member": "La_Hf–La_Zr", "note": "Its own record has further notes. HSE06's, DD-r²SCAN's and HISS's rest on an extended curve."}, {"member": "La_Zr–Ta_Hf", "note": "Its own record has further notes. HSE06's rests on an extended curve."}, {"member": "La_Zr–W_Hf", "note": "Its own record has further notes. HSE06's rests on an extended curve."}]}, {"quantity": "the classical barrier to capturing a hole, in eV, where the level is in the gap and the curves give one under 2.5", "methods_and_checks": ["DFT, in supercells of 120 to 224 sites, with the screened hybrid HSE06, r²SCAN with 1/ε∞ of exact exchange (DD-r²SCAN), the middle-range hybrid HISS and plain r²SCAN. Each has its own band edges and its own curves, along the line between the two charges' minima. A small v is a vacancy. These missed their lab check: half of 16 in HSE06 were 0.12 to 2.3 eV where the measured activation energy is under 0.09, so a high one doesn't show that the real capture is slow."], "members": [{"member": "La_Zr", "note": "Its own record has further notes. DD-r²SCAN's and HISS's rest on an extended curve.", "DD-r²SCAN": 0.03, "HISS": 0.04}, {"member": "La_Zr–v_O", "note": "It lies on site 1 of O's 4 kinds (1 Hf and 2 Zr at a mean 2.11 Å in the crystal). Its own record has further notes. DD-r²SCAN's and HISS's rest on an extended curve.", "DD-r²SCAN": 0.03, "HISS": 0.05}, {"member": "La_Zr–H_i", "note": "Its own record has further notes. HSE06's, DD-r²SCAN's and HISS's rest on an extended curve.", "HSE06": 0.09, "DD-r²SCAN": 0.02, "HISS": 0.03}, {"member": "La_Zr–N_O", "note": "It lies on site 2 of O's 4 kinds (2 Hf and 1 Zr at a mean 2.11 Å in the crystal). Its own record has further notes. In La_Zr–N_O(+2), N has left its site.", "HSE06": 0.09, "DD-r²SCAN": 0.04, "HISS": 0.04}, {"member": "La_Zr–Mg_Hf", "note": "Its own record has further notes."}, {"member": "La_Zr–Si_Hf", "note": "Its own record has further notes. HSE06's rests on an extended curve.", "HSE06": 0.09, "DD-r²SCAN": 0.01, "HISS": 0.01}, {"member": "La_Zr–Sc_Hf", "note": "Its own record has further notes. DD-r²SCAN's and HISS's rest on an extended curve.", "DD-r²SCAN": 0.03, "HISS": 0.05}, {"member": "La_Zr–Sr_Hf", "note": "Its own record has further notes. DD-r²SCAN's rests on an extended curve.", "DD-r²SCAN": 0.03, "HISS": 0.03}, {"member": "La_Zr–Y_Hf", "note": "Its own record has further notes. DD-r²SCAN's rests on an extended curve.", "HSE06": 0.09, "DD-r²SCAN": 0.02, "HISS": 0.02}, {"member": "La_Zr–Y_Zr", "note": "Its own record has further notes. DD-r²SCAN's rests on an extended curve.", "DD-r²SCAN": 0.03, "HISS": 0.04}, {"member": "La_Hf–La_Zr", "note": "Its own record has further notes. HSE06's and DD-r²SCAN's rest on an extended curve.", "HSE06": 0.08, "DD-r²SCAN": 0.02, "HISS": 0.03}, {"member": "La_Zr–Ta_Hf", "note": "Its own record has further notes. DD-r²SCAN's rests on an extended curve.", "DD-r²SCAN": 0.03, "HISS": 0.04}, {"member": "La_Zr–W_Hf", "note": "Its own record has further notes. DD-r²SCAN's rests on an extended curve.", "DD-r²SCAN": 0.03, "HISS": 0.04}]}]}